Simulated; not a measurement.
{"formula": "Na2NiCrF7", "space_group": "Imma", "property": "surface energy and band edges", "of": {"face": "(0 1 0)", "termination": "half a plane of NaNiF, with 2 F at 1.37 Å beneath it as cut"}, "method": {"name": "r²SCAN+U (U = 2.4 eV on Ni and 1 eV on Cr) on a slab, with HSE06 for the band edges that are marked so", "program": "dft", "known_error": "Magnets with a gap are untested, and on ten faces of other crystals ionisation energies were on average 0.8 eV too low in r²SCAN and 0.4 eV off in HSE06, and up to 1.7 and 1.1 too low. No slab in those tests had a U."}, "notes": ["The slab was started in the crystal's magnetic order, and no other was tried at the face.", "The band edges are the crystal's own, and leave out the face's states in the gap.", "The moments are sizes, for each element's outermost atoms, however deep those lie. Each is within a sphere whose radius is about 0.4 of its atom's shortest bond, so a change in that bond at the face changes the value by that alone.", "The cut leaves half of one plane on each side, and a face that ends in a whole plane can have very different values.", "The cut breaks 18.9 Na–F (2.43 to 2.76 Å) and 11.3 Ni–F (1.96 to 1.99 Å) bonds per nm², for the two new faces together.", "With a U, the d or f electrons at a face may have several states, and no other was sought.", "The slab is bare and stoichiometric. A learned potential (PET-OMat) chose its cut and starting positions, from which r²SCAN+U relaxed it, with its middle held. A reconstruction may have been missed.", "The remaining notes are on the crystal's structure and ground state.", "In our tests on five chlorides and bromides, the gap in r²SCAN with a U was up to 1.5 eV too narrow. We have tested no fluoride, whose gap may be several eV too narrow.", "r²SCAN+U can choose the wrong magnetic order, or give one to a crystal that really has none."], "caution": "Some of these results are doubtful; see the notes after them.", "structure": {"cell": {"a": 7.161, "b": 10.209, "c": 7.404}, "sites": [["Na", "4a", 0, 0, 0], ["Na", "4c", 0.25, 0.25, 0.25], ["Ni", "4d", 0.25, 0.25, 0.75], ["Cr", "4b", 0, 0, 0.5], ["F", "4e", 0, 0.25, 0.8576], ["F", "8h", 0, 0.0899, 0.2708], ["F", "16j", 0.1989, 0.1156, 0.5615]], "relaxed_in": "r²SCAN+U (U = 2.4 eV on Ni and 1 eV on Cr)", "starting_structure": "a measured one from the Crystallography Open Database", "slab": {"atoms": 88, "thickness_A": 20.4, "surface_cell": {"a": 7.16, "b": 7.4, "gamma": 90.0}}}, "values": {"surface_energy_J_per_m2": 0.85, "ionisation_energy_eV": 6.86, "electron_affinity_eV": 2.85, "ionisation_energy_hse06_eV": 7.72, "electron_affinity_hse06_eV": 2.31, "gap_at_face_eV": 2.65, "filled_surface_states_above_valence_top_eV": 0.56, "empty_surface_states_below_conduction_bottom_eV": 0.8, "tensile_surface_stress_averaged_over_directions_N_per_m": 0.3, "outer_atoms_move_out_from_slab_middle_A": {"Ni": -0.5, "Na": -0.35, "F": 0.5}, "moment_within_spheres_of_topmost_atoms_μB": {"Ni": 1.67, "Cr": 2.35}, "their_moment_within_spheres_in_the_crystal_μB": {"Ni": 1.74, "Cr": 2.4}}, "ground_state": {"method": "r²SCAN+U", "program": "dft", "energy_above_hull_meV_per_atom": 2, "magnetic_order": "ferrimagnetic", "kind_of_order_is_decided_in_this_method": false}, "notes_on_the_results": {"notes": ["Relaxing forms new Ni–F bonds of 1.97 Å in place of severed ones.", "It moves Ni atoms by up to 1.2 Å, so the values are of a face that has rearranged, and may no longer end as it was cut.", "Another cut of this face gives 0.79 J/m², as the mean of its two sides.", "The remaining notes are on the crystal's structure and ground state.", "The magnetic order is undecided, since the lowest states are too close to rank with confidence."]}, "run_times": {"this_property": ["The learned potential PET-OMat, first guess at the structure, which DFT may not use (22 atoms): 8 s on 4 vCPUs (AMD EPYC).", "The learned potential PET-OMat, screening and relaxations of candidate slabs, 4 runs: from 1.7 min (at most 96 atoms, 1 face) to 8.2 min (at most 96 atoms, 11 faces) on 16 vCPUs, summing to 14 min.", "r²SCAN+U single point, 19 runs (spin-polarised): from 23 s (44 atoms, 4 k-points, cell with vacuum) to 21 min (66 atoms, 64 k-points, cell with vacuum) on 16 vCPUs, summing to 59 min.", "r²SCAN+U single point, 3 runs (22 atoms, 45 k-points, spin-polarised): 42 to 75 s each on 4 vCPUs (Intel Xeon), summing to 3.0 min.", "r²SCAN+U relaxation in a fixed cell, 8 runs (spin-polarised, cell with vacuum): from 73 s (88 atoms, 9 k-points, 5 steps) to 12 min (132 atoms, 6 k-points, 7 steps) on 16 vCPUs, summing to 29 min.", "r²SCAN+U single point with band energies, 4 runs (spin-polarised, cell with vacuum): from 2.1 min (66 atoms, 9 k-points, bands at 13 k-points) to 12 min (132 atoms, 6 k-points, bands at 17 k-points) on 16 vCPUs (Intel Xeon), summing to 21 min.", "r²SCAN+U single point with band energies (22 atoms, 3×3×3 k-mesh, bands at 1 k-point, spin-polarised): 29 s on 4 vCPUs (Intel Xeon).", "HSE06 single point with band energies (22 atoms, 3×3×3 k-mesh, bands at 3 k-points, spin-polarised): 50 s on 16 vCPUs (Intel Xeon).", "HSE06 single point, 4 runs (spin-polarised, cell with vacuum): from 3.6 min (44 atoms, 4 k-points) to 7.0 min (66 atoms, 4 k-points) on 16 vCPUs (Intel Xeon), summing to 21 min.", "Together these used 39 vCPU-hours.", "These runs were for 5 cuts of its faces together."]}}